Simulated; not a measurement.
{"series": "recombinative desorption, as the site changes (reaction: CH₃* + H* → CH₄(g); crystal: Si; face: (001)-2×1; cover of the other sites: H)", "what_changes": "the site", "about": "These values are gathered from the members' own records, and the series may have further members that aren't given here. A pair of members is compared in the methods that have both. The methods disagree on it if two put it in opposite orders, each by more than any stated margin, and it's otherwise too close to tell if one is within that margin. Signs are counted likewise. A percentage is null where the mean size is within the margin. Agreement between methods doesn't show that they're right.", "quantities": [{"quantity": "the barrier from the lowest earlier minimum on the surface to the saddle, in eV", "methods_and_checks": ["Plane-wave PAW DFT on slabs in the DFT code, with no zero-point terms. A learned potential proposed the structures, r²SCAN+rVV10 converged them, and any other method is a single point on those. This sort of step missed our check against measurements. Against 6 measured barriers to the desorption of H₂ from Si, Ge and diamond, and of HCl and HBr from Ge, with zero-point terms added and the lowest of our mechanisms for each, r²SCAN+rVV10 was off by 0.33 eV on average (15% of their mean size), and too high in 4. On the same structures the error was 0.34 eV (15%) in HSE06-D3(BJ), 0.43 eV (19%) in rev-vdW-DF2, 0.49 eV (21%) in RPBE. Of 8 differences over 0.3 eV between those cases, r²SCAN+rVV10 had the right sign in 8, and was off by 0.63 eV (39%) on average. Most of the references rest on desorption peaks with an assumed prefactor, and are uncertain by about 15%. The largest misses, on diamond, are each for one mechanism. RPBE has no dispersion term, so can put a state that dispersion binds, as it does a large adsorbed molecule, far too high. The methods' agreement is therefore also counted without it. A value “on a cluster” is a hybrid's on the slab, corrected to the named method on a cluster that is cut from it, and so isn't independent of that hybrid's."], "members": [{"member": "at neighbouring atoms of two dimers in one row (Si–CH₃ and Si–H)", "note": "Its own record lists a doubt.", "r²SCAN+rVV10": 3.09, "CCSD(T) on a cluster": 3.44, "HSE06-D3(BJ)": 3.09, "rev-vdW-DF2": 2.88, "RPBE": 2.92, "ωB97M-V": 3.44}, {"member": "at the two atoms of one dimer (Si–CH₃ and Si–H)", "r²SCAN+rVV10": 2.91, "CCSD(T) on a cluster": 3.15, "HSE06-D3(BJ)": 2.9, "rev-vdW-DF2": 2.76, "RPBE": 2.78, "ωB97M-V on a cluster": 3.16}], "agreement": {"margin": 0.03, "all methods but CCSD(T) on a cluster and RPBE and ωB97M-V on a cluster": {"on_each_member's_sign": {"agree": 2, "disagree": 0}, "on_each_pair's_order": {"agree": 1, "disagree": 0}}, "all methods": {"on_each_member's_sign": {"agree": 2, "disagree": 0}, "on_each_pair's_order": {"agree": 1, "disagree": 0}}, "HSE06-D3(BJ) against r²SCAN+rVV10": {"on_each_member's_sign": {"agree": 2, "disagree": 0}, "on_each_pair's_order": {"agree": 1, "disagree": 0}, "mean_difference": -0.005, "mean_absolute_difference_as_percent_of_the_mean_size": 0.2, "mean_absolute_difference_in_changes_between_members_as_percent_of_their_mean_size": 5.6}, "rev-vdW-DF2 against r²SCAN+rVV10": {"on_each_member's_sign": {"agree": 2, "disagree": 0}, "on_each_pair's_order": {"agree": 1, "disagree": 0}, "mean_difference": -0.18, "mean_absolute_difference_as_percent_of_the_mean_size": 6.0, "mean_absolute_difference_in_changes_between_members_as_percent_of_their_mean_size": 33.3}, "CCSD(T) on a cluster against r²SCAN+rVV10": {"on_each_member's_sign": {"agree": 2, "disagree": 0}, "on_each_pair's_order": {"agree": 1, "disagree": 0}, "mean_difference": 0.295, "mean_absolute_difference_as_percent_of_the_mean_size": 9.8, "mean_absolute_difference_in_changes_between_members_as_percent_of_their_mean_size": 61.1}, "RPBE against r²SCAN+rVV10": {"on_each_member's_sign": {"agree": 2, "disagree": 0}, "on_each_pair's_order": {"agree": 1, "disagree": 0}, "mean_difference": -0.15, "mean_absolute_difference_as_percent_of_the_mean_size": 5.0, "mean_absolute_difference_in_changes_between_members_as_percent_of_their_mean_size": 22.2}}}, {"quantity": "the largest rise on the whole way from the reactants to the products, any desorption included, in eV", "methods_and_checks": ["Plane-wave PAW DFT on slabs in the DFT code, with no zero-point terms. A learned potential proposed the structures, r²SCAN+rVV10 converged them, and any other method is a single point on those. This sort of step missed our check against measurements. Against 6 measured barriers to the desorption of H₂ from Si, Ge and diamond, and of HCl and HBr from Ge, with zero-point terms added and the lowest of our mechanisms for each, r²SCAN+rVV10 was off by 0.33 eV on average (15% of their mean size), and too high in 4. On the same structures the error was 0.34 eV (15%) in HSE06-D3(BJ), 0.43 eV (19%) in rev-vdW-DF2, 0.49 eV (21%) in RPBE. Of 8 differences over 0.3 eV between those cases, r²SCAN+rVV10 had the right sign in 8, and was off by 0.63 eV (39%) on average. Most of the references rest on desorption peaks with an assumed prefactor, and are uncertain by about 15%. The largest misses, on diamond, are each for one mechanism. RPBE has no dispersion term, so can put a state that dispersion binds, as it does a large adsorbed molecule, far too high. The methods' agreement is therefore also counted without it. A value “on a cluster” is a hybrid's on the slab, corrected to the named method on a cluster that is cut from it, and so isn't independent of that hybrid's."], "members": [{"member": "at neighbouring atoms of two dimers in one row (Si–CH₃ and Si–H)", "note": "Its own record lists a doubt.", "r²SCAN+rVV10": 3.09, "CCSD(T) on a cluster": 3.44, "HSE06-D3(BJ)": 3.09, "rev-vdW-DF2": 2.88, "RPBE": 2.92, "ωB97M-V": 3.44}, {"member": "at the two atoms of one dimer (Si–CH₃ and Si–H)", "r²SCAN+rVV10": 2.91, "CCSD(T) on a cluster": 3.15, "HSE06-D3(BJ)": 2.9, "rev-vdW-DF2": 2.76, "RPBE": 2.78, "ωB97M-V on a cluster": 3.16}], "agreement": {"margin": 0.03, "all methods but CCSD(T) on a cluster and RPBE and ωB97M-V on a cluster": {"on_each_member's_sign": {"agree": 2, "disagree": 0}, "on_each_pair's_order": {"agree": 1, "disagree": 0}}, "all methods": {"on_each_member's_sign": {"agree": 2, "disagree": 0}, "on_each_pair's_order": {"agree": 1, "disagree": 0}}, "HSE06-D3(BJ) against r²SCAN+rVV10": {"on_each_member's_sign": {"agree": 2, "disagree": 0}, "on_each_pair's_order": {"agree": 1, "disagree": 0}, "mean_difference": -0.005, "mean_absolute_difference_as_percent_of_the_mean_size": 0.2, "mean_absolute_difference_in_changes_between_members_as_percent_of_their_mean_size": 5.6}, "rev-vdW-DF2 against r²SCAN+rVV10": {"on_each_member's_sign": {"agree": 2, "disagree": 0}, "on_each_pair's_order": {"agree": 1, "disagree": 0}, "mean_difference": -0.18, "mean_absolute_difference_as_percent_of_the_mean_size": 6.0, "mean_absolute_difference_in_changes_between_members_as_percent_of_their_mean_size": 33.3}, "CCSD(T) on a cluster against r²SCAN+rVV10": {"on_each_member's_sign": {"agree": 2, "disagree": 0}, "on_each_pair's_order": {"agree": 1, "disagree": 0}, "mean_difference": 0.295, "mean_absolute_difference_as_percent_of_the_mean_size": 9.8, "mean_absolute_difference_in_changes_between_members_as_percent_of_their_mean_size": 61.1}, "RPBE against r²SCAN+rVV10": {"on_each_member's_sign": {"agree": 2, "disagree": 0}, "on_each_pair's_order": {"agree": 1, "disagree": 0}, "mean_difference": -0.15, "mean_absolute_difference_as_percent_of_the_mean_size": 5.0, "mean_absolute_difference_in_changes_between_members_as_percent_of_their_mean_size": 22.2}}}, {"quantity": "the reaction energy, in eV", "methods_and_checks": ["Plane-wave PAW DFT on slabs in the DFT code, with no zero-point terms. A learned potential proposed the structures, r²SCAN+rVV10 converged them, and any other method is a single point on those. This sort of step missed our check against measurements. Against 6 measured barriers to the desorption of H₂ from Si, Ge and diamond, and of HCl and HBr from Ge, with zero-point terms added and the lowest of our mechanisms for each, r²SCAN+rVV10 was off by 0.33 eV on average (15% of their mean size), and too high in 4. On the same structures the error was 0.34 eV (15%) in HSE06-D3(BJ), 0.43 eV (19%) in rev-vdW-DF2, 0.49 eV (21%) in RPBE. Of 8 differences over 0.3 eV between those cases, r²SCAN+rVV10 had the right sign in 8, and was off by 0.63 eV (39%) on average. Most of the references rest on desorption peaks with an assumed prefactor, and are uncertain by about 15%. The largest misses, on diamond, are each for one mechanism. RPBE has no dispersion term, so can put a state that dispersion binds, as it does a large adsorbed molecule, far too high. The methods' agreement is therefore also counted without it. A value “on a cluster” is a hybrid's on the slab, corrected to the named method on a cluster that is cut from it, and so isn't independent of that hybrid's."], "members": [{"member": "at neighbouring atoms of two dimers in one row (Si–CH₃ and Si–H)", "note": "Its own record lists a doubt.", "r²SCAN+rVV10": 2.08, "HSE06-D3(BJ)": 2.1, "rev-vdW-DF2": 2.06, "RPBE": 1.7, "ωB97M-V": 2.48}, {"member": "at the two atoms of one dimer (Si–CH₃ and Si–H)", "r²SCAN+rVV10": 2.0, "CCSD(T) on a cluster": 1.96, "HSE06-D3(BJ)": 1.98, "rev-vdW-DF2": 1.78, "RPBE": 1.46, "ωB97M-V on a cluster": 2.08}], "agreement": {"margin": 0.03, "all methods but RPBE and CCSD(T) on a cluster and ωB97M-V on a cluster": {"on_each_member's_sign": {"agree": 2, "disagree": 0}, "on_each_pair's_order": {"agree": 1, "disagree": 0}}, "all methods": {"on_each_member's_sign": {"agree": 2, "disagree": 0}, "on_each_pair's_order": {"agree": 1, "disagree": 0}}, "HSE06-D3(BJ) against r²SCAN+rVV10": {"on_each_member's_sign": {"agree": 2, "disagree": 0}, "on_each_pair's_order": {"agree": 1, "disagree": 0}, "mean_difference": 0.0, "mean_absolute_difference_as_percent_of_the_mean_size": 1.0, "mean_absolute_difference_in_changes_between_members_as_percent_of_their_mean_size": 50.0}, "rev-vdW-DF2 against r²SCAN+rVV10": {"on_each_member's_sign": {"agree": 2, "disagree": 0}, "on_each_pair's_order": {"agree": 1, "disagree": 0}, "mean_difference": -0.12, "mean_absolute_difference_as_percent_of_the_mean_size": 5.9, "mean_absolute_difference_in_changes_between_members_as_percent_of_their_mean_size": 250.0}, "RPBE against r²SCAN+rVV10": {"on_each_member's_sign": {"agree": 2, "disagree": 0}, "on_each_pair's_order": {"agree": 1, "disagree": 0}, "mean_difference": -0.46, "mean_absolute_difference_as_percent_of_the_mean_size": 22.5, "mean_absolute_difference_in_changes_between_members_as_percent_of_their_mean_size": 200.0}}}]}